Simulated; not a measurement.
{"formula": "CsFe2P5O16", "space_group": "Pc", "property": "refractive index and optical absorption", "method": {"name": "r²SCAN+U by independent particles, moved to HSE06's gap, without excitons, local fields, phonons or spin–orbit coupling", "program": "dft", "known_error": "We have no test on magnets, and in our tests on 54 other crystals with direct gaps over 1.2 eV, it missed the refractive index measured below the gap by 3% on average."}, "notes": ["In a magnet one shift for all transitions is crude, and those within an ion's own shell, which colour many such crystals, are missing.", "The onsets share the error of HSE06's gap. In our tests on 44 magnetic insulators of 3d metals, HSE06 missed the measured gap, mostly an edge of absorption, by 0.7 eV on average, and was usually too wide.", "The remaining notes are on the crystal's structure and ground state.", "In our tests on oxides, the gap in r²SCAN with a U missed measured ones by 0.5 eV on average, and was about as often too wide as too narrow.", "r²SCAN+U can choose the wrong magnetic order, or give one to a crystal that really has none."], "values": {"refractive_index_at_long_wavelengths": 1.64, "electronic_permittivity": 2.7, "refractive_index_at_589_nm": 1.67, "refractive_index_at_589_nm_by_polarisation": {"at 23° from a": 1.66, "at 45° from c": 1.66, "along b": 1.68}, "birefringence_at_long_wavelengths": 0.023, "birefringence_at_589_nm": 0.026, "abbe_number": 32, "onset_of_direct_absorption_at_1_per_μm_eV": 4.15, "onset_above_band_gap_eV": 0.0, "onset_of_direct_absorption_at_10_per_μm_eV": 4.28, "direct_absorption_at_589_nm_per_μm": 0, "efficiency_of_an_ideal_solar_cell_0.5_μm_thick_by_direct_absorption_percent": 0.0}, "structure": {"cell": {"a": 7.554, "b": 9.416, "c": 10.333, "beta": 112.08}, "sites": [["Cs", "2a", -0.0084, 0.1975, -0.0045], ["Fe", "2a", 0.0561, 0.3694, 0.5995], ["Fe", "2a", 0.6128, 0.1407, 0.2069], ["P", "2a", 0.3734, 0.14, 0.6115], ["P", "2a", 0.4198, 0.2962, 0.8662], ["P", "2a", 0.4727, 0.4581, 0.2278], ["P", "2a", 0.7065, 0.1268, 0.5404], ["P", "2a", 0.8663, 0.4171, 0.2661], ["O", "2a", 0.1776, 0.2009, 0.5453], ["O", "2a", 0.2061, 0.3, 0.8038], ["O", "2a", 0.3029, 0.4807, 0.6142], ["O", "2a", 0.3783, 0.0178, 0.1357], ["O", "2a", 0.471, 0.3028, 0.2586], ["O", "2a", 0.4929, 0.2148, 0.7586], ["O", "2a", 0.4933, 0.1815, 0.5218], ["O", "2a", 0.5056, 0.4524, 0.8684], ["O", "2a", 0.5157, 0.2331, 0.0063], ["O", "2a", 0.6584, 0.4939, 0.1971], ["O", "2a", 0.6886, 0.0679, 0.3994], ["O", "2a", 0.7564, 0.0116, 0.6515], ["O", "2a", 0.8375, 0.2581, 0.2488], ["O", "2a", 0.8334, 0.2555, 0.5871], ["O", "2a", 0.9446, 0.4632, 0.4172], ["O", "2a", 0.9776, 0.4682, 0.1813]], "relaxed_in": "r²SCAN+U (U = 2.5 eV on Fe)", "starting_structure": "a calculated one from the Materials Project"}, "ground_state": {"method": "r²SCAN+U", "program": "dft", "energy_above_hull_meV_per_atom": 0, "magnetic_order": "antiferromagnetic"}, "notes_on_the_results": {"notes": ["Every transition is moved up by 1.16 eV, which makes the least direct gap 4.15 eV, as in HSE06. That is also its band gap.", "The transition across r²SCAN+U's least direct gap, at Γ, is weak: its Kane energy 2|p|²/m is 0.03 eV, as a mean over polarisations. No transition at that point up to 3.0 eV higher has a mean Kane energy of 1 eV.", "The polarisations' onsets lie close together: their spread, from where one reaches 1 per μm to where all do, is 0.05 eV.", "Up to 11 eV, the mean ε₂, smoothed by 0.1 eV, has peaks of 0.80 at 4.3 eV, 1.1 at 5.2 eV and 1.3 at 6.0 eV."]}, "run_times": {"this_property": ["HSE06 single point with band energies (48 atoms, 12 k-points, bands at 7 k-points, spin-polarised): 1.8 min on 32 vCPUs (AMD EPYC).", "r²SCAN+U single point with independent-particle optics (48 atoms, 60 k-points, 327 bands, k·p interpolation between the k-points, spin-polarised): 7.4 min on 16 vCPUs (AMD EPYC).", "r²SCAN+U single point with independent-particle optics (48 atoms, 60 k-points, 1 k-point for the optics, 95 empty bands, spin-polarised): 5.5 min on 16 vCPUs (AMD EPYC).", "Together these used 4.4 vCPU-hours."]}}